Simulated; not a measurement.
{"formula": "Co7Pt", "space_group": "Fm-3m", "property": "magnetic ground state among collinear orders", "method": {"name": "r²SCAN", "program": "dft", "known_error": "On metals of V to Ni other than oxides and halides in our tests, it told rightly whether a magnet has a net moment or is an antiferromagnet in 82 of 96, made strong magnets' net moments 14% too large on average, and gave moments to 13 of 22 that have no magnetic order. Its competing phases and elements may have used one too. Put on one zero, their energies agreed within 0.13 meV per atom in nine of ten, but about one magnetic run in fifty ended in another state."}, "notes": ["The moments are spins alone, and a site's is that within a sphere whose radius is about 0.4 of its atom's shortest bond.", "A label such as Co1 counts that element's sites, in the structure's order.", "The values with spin–orbit coupling rest on a further run, with no atom moved and the spins started along c. All the others leave it out.", "Moments that are too large can reverse the polarisation's sign, as they do in iron.", "r²SCAN puts the magnetic metals Cr, Fe and Co too low in energy beside many of their compounds, so one that has been made can seem unstable, most of all where that element is among its competing phases.", "In our tests r²SCAN made most magnetic metals' net moments too large, a few by over half. A weak moment can be several times too large, and even a large one may not be real."], "caution": "Some of these results are doubtful; see the notes after them.", "structure": {"cell": {"a": 7.182}, "sites": [["Co", "4a", 0, 0, 0], ["Co", "24d", 0, 0.25, 0.25], ["Pt", "4b", 0.5, 0.5, 0.5]], "relaxed_in": "r²SCAN", "starting_structure": "a calculated one from the Alexandria database"}, "values": {"magnetic_order": "ferromagnetic", "kind_of_order_is_decided_in_this_method": true, "net_moment_μB_per_formula_unit": 13.81, "magnetisation_T": 1.74, "site_moments_μB": {"Co1": 1.97, "Co2": 2.04, "Pt": 0.36}, "spin_polarisation_at_fermi_level_percent": -68, "with_spin_orbit": {"sizes_of_spin_moments_μB": {"Co": 2.01, "Pt": 0.34}, "net_spin_moment_μB_per_formula_unit": 13.6}, "without_it_on_the_same_k_points": {"sizes_of_spin_moments_μB": {"Co": 2.01, "Pt": 0.34}, "net_spin_moment_μB_per_formula_unit": 13.59}, "list_of_orders": [{"order": "parallel spins", "energy_meV_per_magnetic_atom": 0}, {"order": "spins opposed in all of the Co1–Co2 pairs at 2.54 Å and none of the Co2–Co2 pairs at 2.54 Å", "energy_meV_per_magnetic_atom": 128}, {"order": "spins opposed in 1/4 of the Co1–Co2 pairs at 2.54 Å and 1/4 of the Co2–Co2 pairs at 2.54 Å", "energy_meV_per_magnetic_atom": 171}]}, "ground_state": {"method": "r²SCAN", "program": "dft", "energy_above_hull_meV_per_atom": 49}, "notes_on_the_results": {"notes": ["By their coarse meshes of k-points, the list's energies can be several meV off.", "The polarisation is averaged over about 0.1 eV, and is negative since it favours the minority spin.", "This is the lowest state found from 12 collinear starts. The list's distances and energies, per Co, are from rougher runs with fewer k-points, on the structure relaxed from parallel spins. The list leaves out further states, from +213 up."]}}